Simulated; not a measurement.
{"formula": "BaMgBiF", "space_group": "P4/nmm", "property": "point defect", "of": {"defect": "Mg vacancy"}, "method": {"name": "DD-RSH-CAM supercell at one k-point, with the atoms held where r²SCAN+rVV10 left them after a search in PBEsol, and corrected for its size", "program": "VASP 6.6.1, with our DFT code for the band gap and the permittivities, and pydefect 0.10.1 for the correction"}, "notes": ["Charges from +2 to −2 were calculated, in a supercell of 48 atoms whose images lie 10.4 Å apart. There, at one mean-value k-point, away from Γ, VASP relaxed 18 defect structures with PBEsol, and then, with r²SCAN+rVV10, the best at each charge that the defect held. A relaxation stops, often at its first step in the second functional, once it is predicted to gain under 4 meV more in the first or 8 meV in the second, and that gain is counted. One that runs out of steps may have up to 50 meV left. The size correction (after Kumagai and Oba) uses a static permittivity of 14.4 to 15.7 by axis.", "At a charge of 0 or above, the vacancy's holes can bond the anions around it in many ways. So further starting structures brought those anions together, or moved one towards the empty site. The most promising new structures, if any, were also relaxed in r²SCAN+rVV10, and count where it finds them clearly lower. A still lower one isn't ruled out.", "In our tests on seven alkali halides, DD-RSH-CAM's gap was within 0.45 eV of the measured one in five, and 0.8 and 1.3 eV too wide in the two fluorides. So this gap may be too wide, and levels may lie nearer one edge or both than is given.", "The remaining notes are on the crystal's structure and ground state.", "Without spin–orbit coupling, the gap in r²SCAN+rVV10 of a compound of Pb, Bi or Po can be far wider than the real one, as it is in PbTe and Bi₂Te₃.", "With spin–orbit coupling a gap in r²SCAN+rVV10 is usually too narrow, so it needn't be nearer the real one than the gap without."], "caution": "Some of these results are doubtful; see the notes after them.", "structure": {"origin_choice": 2, "cell": {"a": 4.656, "c": 9.748}, "sites": [["Ba", "2c", 0.25, 0.25, 0.3655], ["Mg", "2a", 0.75, 0.25, 0], ["Bi", "2c", 0.25, 0.25, 0.8156], ["F", "2b", 0.75, 0.25, 0.5]], "relaxed_in": "r²SCAN+rVV10", "starting_structure": "a calculated one, made by putting other elements into a structure from the Materials Project or the Crystallography Open Database and relaxing it with the learned potential PET-OMat"}, "values": {"host_band_gap_eV": 1.71, "stable_charges": [2, 0, -2], "further_charges_may_be_stable": true, "transition_levels": [{"charges": "+2/0", "above_valence_band_eV": 0.31, "below_conduction_band_eV": 1.4}, {"charges": "0/-2", "above_valence_band_eV": 0.51, "below_conduction_band_eV": 1.2}]}, "ground_state": {"method": "r²SCAN+rVV10", "program": "our DFT code", "energy_above_hull_meV_per_atom": 0, "magnetic_order": "none"}, "notes_on_the_results": {"notes": ["VASP then ran DD-RSH-CAM on three of the defect's structures and on the perfect cell, with the atoms held. Those are the states that were stable in r²SCAN or might become so, and the hybrid hasn't tested any other charge. The valence-band top is the perfect cell's highest level, moved by r²SCAN's step from its k-point to the true top, and the gap of 1.7 eV is DD-RSH-CAM's by our DFT code. These values leave out spin–orbit coupling, which narrows the ground state's gap by 0.56 eV. DD-RSH-CAM's share of exact exchange falls from 100% at short range to 14% at long range, which is the inverse of the crystal's electronic permittivity, and is half way between at 0.4 Å.", "As the Fermi level rises through the gap, the defect's charge goes from +2 to 0, then −2. (+2/0) lies 0.31 eV above the valence-band top and 1.40 eV below the conduction-band bottom. It takes more than one electron at once, and there the charge +1 lies at most 0.31 eV higher (which is what a free hole adds to the charge of 0), so the size of any negative U isn't known. (0/−2) lies 0.51 eV above the valence-band top and 1.20 eV below the conduction-band bottom. It takes more than one electron at once (negative U), and there the charge −1 lies 0.32 eV higher by a hydrogen-like estimate.", "Counting from the valence-band top, the study from r²SCAN+rVV10's energies, in HSE06's gap of 1.5 eV, has (+2/−2) at 0.21 eV. That puts (+2/−2) 1.29 eV below HSE06's conduction-band bottom.", "At a charge of −2, its 4 nearest Bi (at first 2.94 Å away) move about 0.05 Å outwards, and its 4 nearest Mg (at first 3.29 Å away) move about 0.2 Å inwards. At a charge of 0, its 4 nearest Bi (at first 2.94 Å away) move by up to 0.2 Å outwards and 0.8 Å inwards, and its 4 nearest Mg (at first 3.29 Å away) move by up to 0.4 Å outwards and 0.2 Å inwards, and two Bi have formed a bond of 3.44 Å. At a charge of +2, one Bi atom nearby moves 2.4 Å, into the empty site, and then has 3 Bi at 3.07 to 3.33 Å and 4 Mg at 3.13 to 3.68 Å.", "At a charge of +2 it has in effect become Bi on Mg's site beside a vacancy of Bi. No barrier to that change was calculated, so a plain vacancy may persist, with other levels. Only the nearest neighbours are listed, so longer bonds may be left out."], "on_the_method": {"known_error": "This sort of defect wasn't checked systematically, but donors' levels deeper than 0.1 eV were 0.4 eV from measured ones on average, and anion vacancies' 0.2 eV."}}, "run_times": {"this_property": ["Our DFT code, r²SCAN DFPT permittivity and Born charges with their ground state (8 atoms, 100 k-points, 500-point k-mesh for the density and further k-points of its own for the field's response): 41 s on 16 vCPUs (AMD EPYC).", "Our DFT code, RPA@r²SCAN dielectric matrix at one q-point with its ground state (8 atoms, 4 k-points, 882 empty bands, 150 eV screening cutoff): 17 s on 16 vCPUs (AMD EPYC).", "Our DFT code, DD-RSH-CAM single point (8 atoms, 64 k-points): 37 s on 16 vCPUs (AMD EPYC).", "Our DFT code, r²SCAN single point, 2 runs (8 atoms): 9 s (75 k-points) and 16 s (192 k-points) on 4 vCPUs (AMD EPYC).", "Our DFT code, r²SCAN single point with band energies, 2 runs (8 atoms, 75 k-points): 7 s (bands at 3 k-points) and 25 s (bands at 58 k-points) on 4 vCPUs (AMD EPYC).", "Our DFT code, HSE06 single point (8 atoms, 64 k-points): 24 s on 16 vCPUs (AMD EPYC).", "Our DFT code, r²SCAN single point with band energies (8 atoms, 147 k-points, bands at 4 k-points): 11 s on 4 vCPUs (AMD EPYC).", "Our DFT code, r²SCAN DFPT Γ-point phonons, permittivity and Born charges with their ground state (8 atoms, 100 k-points, 500-point k-mesh for the density and further k-points of its own for the field's response): 59 s on 16 vCPUs (AMD EPYC).", "pydefect, finite-size charge corrections, 16 runs: 2 to 3 s each on 4 vCPUs, summing to 34 s.", "Its runs, timed or not, include those on the perfect crystal, and the semilocal search for the defect's structures."]}}